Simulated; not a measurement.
{"defect": "a dangling bond on Si, backed by three C", "passivant": "NH₂", "place": "0.7 Å into the 4H-SiC from interface 1, the Si face, (0001), of 4H-SiC under SiO₂", "stack": "SiO₂ on the polar faces of 4H-SiC (model 3)", "series": ["one dangling bond's passivants (at H183, a dangling bond on Si, backed by three C) in a stack of SiO₂ on the polar faces of 4H-SiC (model 3), by the passivant"], "model": "The clean cell has 280 atoms and is 11.1 × 11.1 Å in the plane. It repeats 15 Å of 4H-SiC and 12 Å of amorphous SiO₂, with no vacuum. In the plane the 4H-SiC has r²SCAN's lattice constant (a = 3.078 Å). The film is one small, fully bonded network of about 2.2 g/cm³, which stands in for the glass. Interface 1 has 11 Si–O bonds to the film, with one C adatom on a hollow between three Si (the H3 site). Interface 2 has six C–Si and three C–O bonds to the film. The cell is one of 48 networks that were annealed by switching bonds under a model of springs, with eight H atoms on chosen sorts of site. The learned potential PET-MAD relaxed the lowest, and r²SCAN chose among eight for a low energy, a clean gap, a small field in the channel and a usual density. The cell was aged until 47 anneals and pushes with PET-MAD proposed nothing that r²SCAN put 0.01 eV lower. r²SCAN then relaxed its atoms and its period. A real interface has many local structures, and this is only one.", "method": "Plane-wave PAW DFT in our DFT code, with waves that fade out about a cutoff of 510 eV and end at 561, the one k-point (¼, ¼, ¼) and 0.01 eV of Gaussian smearing. The meta-GGA r²SCAN and the screened hybrid HSE06 each relaxed all the atoms, at a fixed lattice. The learned potential PET-MAD, which knows no charge, relaxed 12 starts of the bare defect and 62 with the passivant, and proposed their forms. Rough neutral single points, and then the relaxed states' orbitals, suggested which charges could be stable with the Fermi level between about -1.6 and 4.7 eV on HSE06's scale below. No charge past ±4 was tried, nor past ±2 in a cell that differs from the clean one only by an O atom or an added H. r²SCAN relaxed the likeliest forms, and any that were built by rule, with the charge +1, 0 or −1 when bare and +2, +1 or 0 with the passivant. In each charge that the passivated one held, it also relaxed any new form among the lowest two that another learned potential found from those forms and 32 or more distortions. For the passivated defect that search had two rounds, whose starts and forms are counted together, repeats included. The second had more and other distortions, and handed up to twice as many forms to r²SCAN. HSE06 relaxed the lowest of them, and further starts. Each charge's lowest state was then solved again with a free spin and a search for lower electronic states. A charge counts only if it stays at the defect, and its periodic images are removed by this study's own solution of Komsa and Pasquarello's model for layered dielectrics. The single points are only of the charges that HSE06 holds. So small a cell can't show a shallow level. A layer's band edges are calculated apart, in the same functional on a k-mesh, and lined up by the potential at its inner atoms. They are the bulk material's, and lack a thin layer's confinement, though a monolayer's are those of the lone sheet. A crystal's have r²SCAN's shift from spin–orbit coupling, which nothing else has, and a glass's lie in the tails of its bands. No energy has vibrations or temperature.", "known_errors": "Against 10 measured activation energies of H₂'s reaction with dangling bonds and of the H's loss, with zero-point terms, HSE06 was 0.35 eV off on average (16% of their size). That missed our marks, but beat predicting no change between like cases. The others' mean misses were: HISS 0.36 eV (17%), r²SCAN 0.39 eV (18%). At the Si and Ge of a channel, its barriers counted from H₂ in the gas were on average 0.33 eV too low (21%), and its energies to free an H atom 0.48 eV too high (18%). Some of the measured barriers count from H₂ dissolved in the oxide, which could move that first error by 0.1 eV (6%) either way. Those are all in Si, SiGe, SiC or SiO₂, and no other material's, passivant's or step's energy was checked. r²SCAN's anharmonic X–H stretches were on average 2.6% from 12 measured ones, some of them on free surfaces. That failed our check, as it did no better between like cases than predicting no change. Against 10 measured levels of dangling bonds at Si and SiC under SiO₂, HSE06 was 0.58 eV off on average (28% of the gap). That failed our check, as it did no better between like cases than predicting no change. On Si its +1/0 levels were on average 0.31 eV too low (28%), and its 0/−1 levels 0.13 eV too high (12%). On SiC those of a C adatom over a second-layer C, which may not be the measured centre, were 2.01 eV too high (62%). On the hollow site, which was tried afterwards, its +1/0 level was 0.43 eV too low (13%), and its 0/−1 level 0.92 eV too high (28%). Against 46 measured levels of main-group defects in bulk crystals, placed in the middle of such stacks' channels, HSE06 gave a value for 43, and was 0.13 eV off on average (7% of the gap). That missed our marks, but beat predicting no change between like cases. Against 24 measured levels of transition metals placed likewise, HSE06 was 0.18 eV off on average (13% of the gap). That passed our check. Against 9 measured levels in insulators, which are less surely assigned, HSE06 gave a value for 7, and was 0.54 eV off on average (8% of the insulator's calculated gap), mostly too low. That missed our marks, but beat predicting no change between like cases. Against 36 measured valence offsets at insulators, HSE06 was 0.73 eV off on average (36% of their size), mostly too low. That missed our marks, but beat predicting no change between like cases. HSE06's isotropic hyperfine couplings were a median of 22% from 9 measured ones. That missed our marks, but beat predicting no change between like cases. This stack's HSE06 barrier for holes from 4H-SiC into amorphous SiO₂, at its (0001) face, is 0.30 eV (11%) under the median of 4 laboratories' measurements, which span 1.1 eV. This stack's HSE06 barrier for electrons from the valence edge of 4H-SiC into amorphous SiO₂, at its (0001) face, is 1.05 eV (18%) under one laboratory's measurement. A 4×4 k-mesh moved r²SCAN's formation energies of seven defects by up to 0.03 eV (about 1%) in a stack on Si that is 12 Å wide, and a Si vacancy's by 0.18 eV (about 5%) in one of 11 Å. The search for forms had one round unless the method says two, and it can miss a lower one, above all in a glass. After one round, a harder search put some charge over 0.1 eV lower in r²SCAN in 18 of 70 random defects, by 0.55 eV on average (19% of those formation energies) and up to 1.3. After two, a third round did so in 8 of 50 others, by 0.47 eV on average (23% of those formation energies) and up to 1.0. A state with fewer than two unpaired electrons had our DFT code's light search for lower electronic states, and its standard one lowered none of 180 such states. In 139 defects, VASP's r²SCAN levels on the same structures differed by 0.02 eV on average (0.8% of the first layer's HSE06 gap). In 73 cases drawn at random, a wider search from another seed found a passivated form over 0.1 eV lower in r²SCAN for 21, by up to 3.44 eV (74% of its binding energy). In 69 cases, VASP's r²SCAN binding energy on the same structures differed by 0.03 eV on average (0.5%).", "notes": ["The stack was built round an H atom at this site, so a larger passivant may have less room than one that was there as the insulator grew.", "In each charge the search preferred forms in which the passivant stays as a cap on that atom. One with other bonds can be lower.", "With the passivant: Other charges were tried only in r²SCAN, which gave none that HSE06 took up. This cell can't show a shallow level.", "With the passivant: The defect may have further levels in its own layer's wider gap, since a charge whose orbital lies in the bands of 4H-SiC can't be kept on it here.", "With the passivant: In charge 0 it lies 0.9 Å into the amorphous SiO₂ from interface 1, the Si face, (0001), of 4H-SiC under SiO₂."], "conventions": "Edges, levels and orbitals count from each functional's own valence edge of 4H-SiC, where that layer comes nearest to the bare defect. A built-in field makes that edge vary with depth, which moves any energy that changes the charge. A binding energy is what it takes to remove the passivant, and a reaction energy is negative where passivation gives energy off. An energy at an edge or at mid-gap has the Fermi level there in 4H-SiC, and each defect in its lowest held charge. Atoms keep their numbers in the clean stack, added ones follow those, and z runs across the layers. Each near atom is at its periodic image nearest the defect, so a bond may cross the cell's edge. An IAO charge is an atom's charge in our DFT code's intrinsic atomic orbitals.", "band_edges_eV": {"HSE06": {"4H-SiC": {"valence": 0.0, "conduction": 3.13}, "amorphous SiO₂": {"valence": -2.52, "conduction": 4.96}}, "HISS": {"4H-SiC": {"valence": 0.0, "conduction": 3.67}, "amorphous SiO₂": {"valence": -2.88, "conduction": 5.66}}, "TASK": {"4H-SiC": {"valence": 0.0, "conduction": 2.96}, "amorphous SiO₂": {"valence": -2.31, "conduction": 6.19}}, "r²SCAN": {"4H-SiC": {"valence": 0.0, "conduction": 2.6}, "amorphous SiO₂": {"valence": -2.07, "conduction": 4.29}}, "G₀W₀ from HSE06, in the bulk crystal, on HSE06's scale, with no like correction to the defect's levels": {"known_error": "G₀W₀'s edges aren't shown to be better than the hybrids'. It has no vertex terms or vibrations, its gap of Si is 1.41 eV, or 26% over the 1.12 measured at room temperature, and a start from r²SCAN made seven crystals' gaps 6 to 15% narrower.", "4H-SiC": {"valence": -0.68, "conduction": 3.01}}}, "binding_energy_eV": {"against a free NH₂ radical": {"with both in charge 0": {"HSE06": 4.42, "HISS": 4.52, "r²SCAN": 4.48}, "at the valence edge": {"HSE06": 2.88, "HISS": 2.7, "r²SCAN": 3.41}, "at mid-gap": {"HSE06": 4.42, "HISS": 4.52, "r²SCAN": 4.48}, "at the conduction edge": {"HSE06": 4.12, "HISS": 4.16, "r²SCAN": 4.32}}}, "reaction_energy_at_mid-gap_eV": {"exchanging atoms with N₂ molecules and H₂ molecules": {"HSE06": -2.94, "HISS": -3.17, "r²SCAN": -3.0}, "from NH₃, giving off 1/2 H₂": {"HSE06": -1.83, "HISS": -1.94, "r²SCAN": -2.01}}, "effect on the gap of 4H-SiC": {"bare, it has a deep level in the gap; with the passivant, it is neutral across the gap": ["HSE06", "HISS", "r²SCAN"]}, "lowest_held_charges_as_the_Fermi_level_rises_through_that_gap": {"bare": {"HSE06": ["+1", "0", "−1"], "HISS": ["+1", "0", "−1"], "TASK": ["+1", "0", "−1"], "r²SCAN": ["+1", "0", "−1"]}, "passivated": {"HSE06": ["0"], "HISS": ["0"], "r²SCAN": ["0"]}}, "charge_transition_levels_eV": {"bare": {"+1/0": {"HSE06": 1.54, "HISS": 1.82, "TASK": 1.19, "r²SCAN": 1.07}, "0/−1": {"HSE06": 2.84, "HISS": 3.31, "TASK": 2.63, "r²SCAN": 2.44}}, "passivated": "No deep level was found."}, "agreement_of_the_functionals": {"spread_of_the_binding_energy_at_mid-gap": "0.10 eV, or 2% of HSE06's binding energy", "all_give_the_reaction_with_the_elements_one_sign": true, "all_give_one_effect_on_the_gap": true}, "bare_at_mid-gap_in_HSE06": [{"charge": "0", "net_spin_moment_mu_B": 1, "atoms": [{"atom": "Si179", "bonds_angstrom": {"C153": 1.889, "C163": 1.899, "C165": 1.909}, "bond_angles_degrees": [109.1, 110.3, 114.0], "iao_charge": 0.74, "iao_charge_in_the_clean_stack": 0.9}], "largest_move_of_a_host_atom_angstrom": {"within 5 Å": 0.03, "beyond": 0.0}, "hirshfeld_spins": {"Si179": 0.6}, "hyperfine_couplings_MHz": [{"atom": "Si179", "isotope": "Si-29", "isotropic": -584.0, "principal_values": [-727.5, -512.5, -512.0]}, {"atom": "Si148", "isotope": "Si-29", "isotropic": -35.2, "principal_values": [-41.0, -32.6, -31.9]}, {"atom": "C165", "isotope": "C-13", "isotropic": 27.5, "principal_values": [22.5, 22.8, 37.4]}, {"atom": "Si150", "isotope": "Si-29", "isotropic": -31.2, "principal_values": [-36.5, -28.9, -28.0]}], "localised_orbitals": [{"eV": 0.98, "spin": "up", "filling": 1.0, "share_on_the_near_atoms": 0.87, "largest_shares": {"Si179": 0.52}}, {"eV": 3.28, "spin": "down", "filling": 0.0, "share_on_the_near_atoms": 0.76, "largest_shares": {"Si179": 0.4}}], "included_correction_for_periodic_images_eV": 0.0}], "passivated_in_HSE06": [{"charge": "0", "net_spin_moment_mu_B": 0, "atoms": [{"atom": "N281", "bonds_angstrom": {"H282": 1.008, "H283": 1.009, "Si179": 1.714}, "bond_angles_degrees": [108.8, 115.9, 118.9], "iao_charge": -0.94}, {"atom": "H282", "bonds_angstrom": {"N281": 1.008}, "iao_charge": 0.3}, {"atom": "H283", "bonds_angstrom": {"N281": 1.009}, "iao_charge": 0.32}, {"atom": "Si179", "bonds_angstrom": {"N281": 1.714, "C153": 1.896, "C165": 1.905, "C163": 1.906}, "bond_angles_degrees": [104.4, 106.9, 109.1, 111.3, 112.2, 113.0], "iao_charge": 1.18, "iao_charge_in_the_clean_stack": 0.9}], "new_bonds_angstrom": {"Si179–N281": 1.71, "N281–H282": 1.01, "N281–H283": 1.01}, "largest_move_of_a_host_atom_angstrom": {"within 5 Å": 0.07, "beyond": 0.04}, "included_correction_for_periodic_images_eV": 0.0, "near_atoms_angstrom": {"N281": [0.17, -0.06, 0.2], "H283": [0.14, 0.87, 0.59], "H282": [-0.46, -0.66, 0.72], "Si179": [0.15, -0.15, -1.51], "C165": [0.6, 1.62, -2.08], "C163": [-1.53, -0.74, -2.19], "O260": [-2.87, 0.4, -0.09], "C153": [1.46, -1.35, -2.16], "O221": [-1.1, 2.84, 0.08], "O271": [0.65, -3.03, -0.03], "Si180": [-0.79, 2.82, -1.57], "Si177": [-2.82, 0.5, -1.72], "O273": [-0.21, -2.34, 2.47], "O264": [3.36, -0.68, 0.13], "Si191": [0.98, -2.97, 1.55], "O233": [2.55, 2.4, 0.16], "Si172": [2.34, 2.15, -1.49], "O231": [2.18, -2.03, 1.97], "Si171": [3.18, -0.86, -1.5], "Si178": [0.95, -3.08, -1.66], "Si150": [0.59, 1.58, -4.03], "Si148": [-1.54, -0.7, -4.11], "Si138": [1.45, -1.37, -4.08]}}], "hydrogen's_vibrations_in_r²SCAN": {"charge": "0", "stretches_with_only_that_bond's_atoms_moving_per_cm": [{"bond": "N281–H283", "length_angstrom": 1.011, "with_H": {"harmonic": 3568, "anharmonic_fundamental": 3426}, "with_D": {"harmonic": 2607, "anharmonic_fundamental": 2531}}]}, "charges_tried_and_not_held_with_the_passivant": {"r²SCAN": {"+2": "a hole lay in the stack's own filled states, wholly or in part", "+1": "a hole lay in the stack's own filled states, wholly or in part"}}, "run_times": ["r²SCAN relaxation in our DFT code, 5 runs (279 to 280 atoms): 40 to 180 s each on 16 vCPUs (AMD EPYC, Intel Xeon).", "search of the defect's forms with the learned potential PET-MAD, 3 runs (279 to 282 atoms): 338 to 659 s each on 16 vCPUs (AMD EPYC).", "r²SCAN single point with a search for lower states in our DFT code, 4 runs (279 to 280 atoms): 90 to 271 s each on 16 vCPUs (AMD EPYC).", "r²SCAN rough single points on the proposed forms in our DFT code, 5 runs (279 to 282 atoms): 39 to 163 s each on 16 vCPUs (Intel Xeon, Intel Xeon Platinum 8488C).", "HSE06 relaxation in our DFT code (280 atoms): 263 s on 16 vCPUs (AMD EPYC).", "HSE06 single point with a search for lower states in our DFT code, 4 runs (279 to 280 atoms): 31 to 43 s each on one H200.", "HSE06 relaxation in our DFT code, 3 runs (279 atoms): 14 to 21 s each on one H200.", "HISS single point with a search for lower states in our DFT code, 4 runs (279 to 280 atoms): 44 to 70 s each on one H200.", "TASK single point with a search for lower states in our DFT code, 4 runs (279 to 280 atoms): 89 to 264 s each on 16 vCPUs (AMD EPYC).", "r²SCAN relaxation in our DFT code, 12 runs (282 atoms): 10 to 22 s each on one H100.", "relaxations with a learned potential, and not DFT, 2 runs (282 atoms): 10 to 13 s each on one shared H100.", "r²SCAN single point with a search for lower states in our DFT code (282 atoms): 13 s on one H100.", "HSE06 relaxation in our DFT code (282 atoms): 14 s on one H100.", "HSE06 single point with a search for lower states in our DFT code (282 atoms): 33 s on one H100.", "HISS single point with a search for lower states in our DFT code (282 atoms): 59 s on one H100.", "r²SCAN displacements of hydrogen in our DFT code (282 atoms): 316 s on 16 vCPUs (Intel Xeon 6975P-C)."]}